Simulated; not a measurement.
{"formula": "CsYPuI6", "space_group": "P312", "property": "refractive index and optical absorption", "method": {"name": "r²SCAN+rVV10 by independent particles, moved to HSE06's gap, without excitons, local fields, phonons or spin–orbit coupling", "program": "dft", "known_error": "In our test on PbTe, whose gap spin–orbit coupling nearly closes, this method falsely made it a solar cell of 28% efficiency."}, "notes": ["Spin–orbit coupling, which is left out, splits a partly filled f shell, and may change the gap and this spectrum markedly.", "The onsets share the error of HSE06's gap. We have no test on such magnets, and in our tests on four magnetic dioxides of actinides HSE06 missed the measured gap by 0.3 eV on average.", "Coordinates of k are in the reciprocal axes of the conventional cell.", "The remaining notes are on the crystal's structure and ground state.", "A partly filled 5f shell has several states in r²SCAN, and a calculation can end in one that is up to 0.1 eV per atom above the lowest, with another gap and another ranking of the magnetic orders.", "r²SCAN puts the filled 5f levels of plutonium too high and the empty ones too low, so the real gap may be much wider than r²SCAN's, as it was by 1.5 to 2 eV in our tests of three dioxides.", "The ground state's two gaps alone don't show whether spin–orbit coupling has inverted the bands.", "With spin–orbit coupling a gap in r²SCAN+rVV10 is usually too narrow, unless the bands are inverted, so it needn't be nearer the real one than the gap without.", "r²SCAN+rVV10 can choose the wrong magnetic order, or give one to a crystal that really has none."], "caution": "Some of these results are doubtful; see the notes after them.", "structure": {"cell": {"a": 8.103, "c": 7.895}, "sites": [["Cs", "1a", 0, 0, 0], ["Y", "1d", "1/3", "2/3", 0.5], ["Pu", "1f", "2/3", "1/3", 0.5], ["I", "6l", 0.0151, 0.3881, 0.2691]], "relaxed_in": "r²SCAN+rVV10", "starting_structure": "a calculated one from the Alexandria database"}, "values": {"refractive_index_at_long_wavelengths": 2.01, "electronic_permittivity": 4.06, "refractive_index_at_589_nm": 2.33, "refractive_index_at_589_nm_by_polarisation": {"across c": 2.5, "along c": 1.96}, "birefringence_at_long_wavelengths": 0.196, "birefringence_at_589_nm": 0.54, "abbe_number": null, "onset_of_direct_absorption_at_1_per_μm_eV": 1.5, "onset_above_band_gap_eV": 0.03, "onset_of_direct_absorption_at_10_per_μm_eV": 1.52, "direct_absorption_at_589_nm_per_μm": 3.6, "efficiency_of_an_ideal_solar_cell_0.5_μm_thick_by_direct_absorption_percent": 25.6}, "ground_state": {"method": "r²SCAN+rVV10", "program": "dft", "energy_above_hull_meV_per_atom": 59, "magnetic_order": "ferromagnetic", "kind_of_order_is_decided_in_this_method": false}, "notes_on_the_results": {"notes": ["Spin–orbit coupling takes much of r²SCAN+rVV10's gap, so this spectrum, which lacks it, may be far from the real one.", "Every transition is moved up by 1.01 eV, which makes the least direct gap 1.50 eV, as in HSE06. The band gap in HSE06 is 1.47 eV, and without phonons nothing is absorbed between the two.", "The transition across r²SCAN+rVV10's least direct gap, at a point near k = (0.24, 0.19, 0), is weak: its Kane energy 2|p|²/m is 0.03 eV, as a mean over polarisations (0.04 across c and 0.00 along c). No transition at that point up to 3.0 eV higher has a mean Kane energy of 1 eV. But absorption is strong just above that gap, so the transition across the least direct gap doesn't describe the edge.", "The polarisations' onsets lie close together: their spread, from where one reaches 1 per μm to where all do, is 0.07 eV.", "Up to 8 eV, the mean ε₂, smoothed by 0.1 eV, has peaks of 3.0 at 1.6 eV, 1.4 at 2.2 eV, 0.53 at 3.2 eV and 4.3 at 5.5 eV.", "Light of 589 nm lies above the direct gap, so the index there is the real part of a complex one, which we haven't tested and which can change fast with the wavelength. The mean index rises by 0.2328 from 656 to 486 nm, for an Abbe number of 5.8, which doesn't count, since the crystal absorbs at or near those wavelengths.", "Sunlight (AM1.5G) offers 30.2 mA/cm² above the band gap of 1.47 eV, of which a film 500 nm thick on a mirror, with no reflection at its front, absorbs 23.9. With only the radiative loss of a perfect absorber with that gap, a film's efficiency would be 25.6%. That is as uncertain as the absorption near the edge.", "The shift exceeds the gap that it corrects, so the strength of the absorption near the edge is uncertain. Where that absorption is strong, the index is uncertain too, even at long wavelengths. In a magnet one shift for all transitions is crude, and those within an ion's own shell, which colour many such crystals, are missing. With Pu, spin–orbit coupling could lower the edge by anything from almost nothing to about 1.2 eV, and no value from this spectrum is corrected for that. If p, d or f levels of Pu and I form a band edge, spin–orbit coupling mixes them, which can brighten a weak or forbidden transition, though not one that parity forbids. r²SCAN+rVV10 misplaces the f levels of Pu, so the transitions from or to them are unreliable.", "The remaining notes are on the crystal's structure and ground state.", "The ground state's moments on plutonium are the spins alone, without the orbital moments that spin–orbit coupling brings. The real moments on plutonium, and their order, may be quite different, or they may vanish.", "The magnetic order is undecided, since the lowest states are too close to rank with confidence. The spins lie 7.9 Å or more apart and hardly couple, so they would be paramagnetic at all but the lowest temperatures."]}, "run_times": {"this_property": ["HSE06 single point with band energies (9 atoms, 3×3×3 k-mesh, bands at 6 k-points, spin-polarised): 5.2 min on 16 vCPUs (Intel Xeon).", "HSE06 single point with band energies (9 atoms, 3×3×3 k-mesh, bands at 6 k-points, spin-polarised): 4.2 min on 32 vCPUs (Intel Xeon).", "PBEsol+U single point, 2 runs (9 atoms, 2×2×2 k-mesh, spin-polarised): 21 to 22 s each on 4 vCPUs (Intel Xeon).", "PBEsol+U search for the lowest filling of the orbitals (9 atoms, 2×2×2 k-mesh, spin-polarised, light settings): 21 s on 4 vCPUs (Intel Xeon).", "r²SCAN+rVV10 single point with independent-particle optics (9 atoms, 96 k-points, 90 empty bands, k·p interpolation between the k-points, spin-polarised): 48 min on 4 vCPUs (Intel Xeon).", "r²SCAN+rVV10 single point with independent-particle optics (9 atoms, 96 k-points, 1 k-point for the optics, 31 empty bands, spin-polarised): 2.1 min on 16 vCPUs (Intel Xeon).", "Together these used 7.4 vCPU-hours."]}}